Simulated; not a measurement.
{"formula": "Ag3SCl", "space_group": "P2_1", "property": "refractive index and optical absorption", "method": {"name": "r²SCAN by independent particles, moved to HSE06's gap, without excitons, local fields, phonons or spin–orbit coupling", "program": "dft", "known_error": "In our tests on 54 crystals with direct gaps over 1.2 eV, it missed the refractive index measured below the gap by 3% on average, while Abbe numbers were about a quarter too high, and absorption near the edge was often only half the measured."}, "notes": ["The onsets share the error of HSE06's gap. In our tests on 80 compounds of Cu or Ag, HSE06 missed the measured gap by 0.35 eV on average, and was usually too narrow.", "The remaining notes are on the crystal's structure and ground state.", "r²SCAN puts Cu's and Ag's filled d levels too high, so such a compound's gap is typically 0.6 to 1.1 eV too narrow, and can close."], "caution": "Some of these results are doubtful; see the notes after them.", "structure": {"cell": {"a": 4.382, "b": 4.826, "c": 10.259, "beta": 90.15}, "sites": [["Ag", "2a", 0.137, 0, 0.4487], ["Ag", "2a", 0.1808, 0.7009, 0.866], ["Ag", "2a", 0.3426, 0.1972, 0.7121], ["S", "2a", 0.3484, 0.6981, 0.6371], ["Cl", "2a", 0.1992, 0.6959, 0.1092]], "relaxed_in": "r²SCAN", "starting_structure": "a calculated one from the Alexandria database"}, "values": {"refractive_index_at_long_wavelengths": 2.46, "electronic_permittivity": 6.06, "refractive_index_at_589_nm": 2.75, "refractive_index_at_589_nm_by_polarisation": {"at 19° from a": 2.61, "at 19° from c": 2.7, "along b": 2.94}, "birefringence_at_long_wavelengths": 0.181, "birefringence_at_589_nm": 0.333, "abbe_number": null, "onset_of_direct_absorption_at_1_per_μm_eV": 1.87, "onset_above_band_gap_eV": 0.5, "onset_of_direct_absorption_at_10_per_μm_eV": 2.81, "direct_absorption_at_589_nm_per_μm": 3.1, "efficiency_of_an_ideal_solar_cell_0.5_μm_thick_by_direct_absorption_percent": 18.9}, "ground_state": {"method": "r²SCAN", "program": "dft", "energy_above_hull_meV_per_atom": 15, "magnetic_order": "none"}, "notes_on_the_results": {"notes": ["Every transition is moved up by 0.66 eV, which makes the least direct gap 1.64 eV, as in HSE06. The band gap in HSE06 is 1.37 eV, and without phonons nothing is absorbed between the two.", "The transition across r²SCAN's least direct gap, at Γ, is weak: its Kane energy 2|p|²/m is 0.32 eV, as a mean over polarisations. The first transition at that point whose mean Kane energy is 1 eV or more lies 0.76 eV higher.", "Some polarisation reaches 1 per μm at 1.69 eV, and at 2.25 eV all of them do, a spread of 0.56 eV. The first polarisation lies at 18° from a and the last at 5° from c, 78° apart.", "Up to 9 eV, the mean ε₂, smoothed by 0.1 eV, has a peak of 6.1 at 4.8 eV.", "Light of 589 nm lies above the direct gap, so the index there is the real part of a complex one, which we haven't tested and which can change fast with the wavelength. The mean index rises by 0.0129 from 656 to 486 nm, for an Abbe number of 135.8, which doesn't count, since the crystal absorbs at or near those wavelengths.", "Sunlight (AM1.5G) offers 34.1 mA/cm² above the band gap of 1.37 eV, of which a film 500 nm thick on a mirror, with no reflection at its front, absorbs 19.5 by direct transitions. With only the radiative loss of a perfect absorber with that gap, a film's efficiency would be 18.9%."]}, "run_times": {"this_property": ["HSE06 single point with band energies (10 atoms, 64 k-points, bands at 2 k-points): 26 s on 16 vCPUs (AMD EPYC).", "r²SCAN single point with independent-particle optics (10 atoms, 168 k-points, 84-point k-mesh for the optics, 112 bands, k·p interpolation between the k-points): 2.0 min on 4 vCPUs (Intel Xeon).", "r²SCAN single point with independent-particle optics (10 atoms, 168 k-points, 1 k-point for the optics, 15 empty bands): 58 s on 4 vCPUs (Intel Xeon).", "Together these used 19 vCPU-minutes."]}}